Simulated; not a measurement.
{"material": "amorphous Al₄₈Hf₃₃Ti₁₉ oxide", "nominal_atomic_percent": {"Al": 17.39, "Hf": 11.96, "O": 63.77, "Ti": 6.88}, "how_its_cells_were_made": "The learned potential PET-MAD-S 1.6 cooled 6 melts of about 101 atoms (starting temperature 3800 to 4500 K) at 84 to 99 K/ps, with its pressure corrected to DFT's, to 45% of their starting temperature, and then to 300 K in a few ps. VASP, in r²SCAN+rVV10 without spin, then relaxed each glass's atoms and volume at 0 K. Springs kept the hot anions from pairing. So fast a quench leaves more disorder than a real glass has, and the composition may really crystallise or unmix.", "cell": "Number 2 of 6. One cell's values scatter about the glass's.", "atoms_in_the_cell": {"Al": 18, "Hf": 12, "O": 65, "Ti": 7}, "structure": {"method": "A learned potential's quench, last relaxed in r²SCAN+rVV10 by our DFT code.", "cubic_cell_side_angstrom": 10.359, "positions_angstrom": {"Al": [[9.27, 1.99, 3.44], [9.7, 5.52, 10.25], [2.03, 6.49, 0.64], [3.0, 1.03, 6.94], [0.47, 2.74, 6.07], [7.66, 6.25, 7.83], [5.62, 9.66, 8.28], [2.89, 1.74, 2.86], [0.02, 1.35, 8.4], [3.31, 8.75, 6.0], [0.37, 3.74, 1.87], [9.1, 3.82, 7.87], [2.04, 6.14, 6.69], [3.4, 4.18, 1.87], [9.73, 7.81, 6.95], [6.68, 4.58, 0.71], [5.97, 5.16, 3.56], [8.45, 5.57, 2.68]], "Hf": [[2.41, 9.18, 9.02], [4.37, 6.25, 8.64], [5.85, 2.92, 8.0], [0.65, 6.82, 3.86], [5.71, 2.17, 3.25], [7.87, 1.37, 10.3], [0.52, 10.33, 4.83], [8.55, 8.93, 2.75], [7.83, 0.28, 5.79], [6.12, 7.7, 0.9], [2.07, 3.59, 9.29], [9.63, 8.65, 9.86]], "O": [[3.78, 2.57, 4.14], [9.54, 9.25, 5.95], [9.41, 3.85, 6.08], [4.11, 2.54, 1.64], [1.54, 0.64, 2.64], [8.57, 7.76, 8.4], [3.95, 9.82, 7.56], [0.48, 6.66, 6.01], [6.53, 3.18, 9.96], [7.3, 8.74, 4.44], [0.38, 2.11, 4.39], [2.48, 7.65, 4.73], [2.24, 2.57, 6.29], [6.25, 0.63, 4.46], [2.77, 5.07, 5.48], [4.24, 5.23, 2.96], [0.35, 8.8, 3.52], [4.61, 4.48, 7.56], [8.15, 7.93, 0.72], [9.11, 5.39, 8.64], [2.37, 10.23, 5.64], [5.46, 6.47, 4.68], [6.72, 6.24, 2.23], [9.18, 10.25, 1.19], [4.26, 0.45, 2.91], [9.96, 1.21, 6.57], [5.52, 8.4, 9.48], [3.73, 0.05, 10.31], [8.96, 0.31, 3.88], [1.73, 0.63, 8.16], [8.82, 2.52, 9.01], [6.69, 9.41, 6.89], [7.79, 2.54, 4.07], [2.23, 5.29, 8.24], [1.02, 1.84, 10.18], [4.76, 8.72, 5.04], [9.19, 0.14, 9.09], [5.96, 6.82, 7.47], [0.52, 3.17, 7.96], [1.12, 9.49, 0.2], [4.53, 1.96, 6.78], [0.61, 4.36, 0.23], [3.18, 7.45, 7.23], [6.43, 1.35, 1.4], [7.23, 2.03, 6.65], [6.28, 3.86, 2.28], [0.32, 6.91, 0.27], [9.12, 7.1, 3.15], [9.64, 2.33, 1.78], [6.63, 9.3, 2.1], [2.1, 6.55, 2.43], [3.89, 2.57, 9.31], [3.06, 4.95, 0.33], [0.68, 8.37, 8.21], [6.17, 0.82, 9.11], [4.55, 8.0, 2.39], [8.44, 4.94, 0.96], [7.7, 5.08, 4.22], [8.14, 6.89, 6.2], [10.16, 4.93, 3.02], [5.8, 5.84, 10.13], [7.3, 4.41, 7.39], [3.07, 7.43, 9.94], [1.96, 3.3, 2.37], [5.68, 3.79, 4.93]], "Ti": [[5.41, 9.57, 3.51], [7.59, 3.76, 5.48], [3.81, 3.57, 5.74], [4.75, 1.43, 0.18], [0.59, 0.66, 1.1], [6.52, 7.65, 5.75], [3.83, 6.95, 3.66]]}}, "density": {"method": "The volume that VASP's r²SCAN+rVV10 gave after the learned potential's quench.", "known_error": "It was 4% from the measured density (root mean square) in 45 oxide glasses and dense films.", "g_per_cm3": 5.98}, "thermal_conductivity": {"method": "Calculated by the harmonic theory of Allen and Feldman, in r²SCAN+rVV10 without spin, by our plane-wave PAW DFT code. That relaxed the cell's atoms again at its volume, to 0.003 eV/Å, and found its force constants by perturbation theory, at 500 eV and Γ. They were interpolated to 4×4×4 wavevectors, with the long-ranged forces of the Born charges. A mode's diffusivity sums its couplings to the others by the heat flux, and we gave that sum's delta function a Gaussian's standard deviation of 1.3 meV, which is four spacings of the lower half of the modes. The modes have Bose–Einstein statistics, and the structure is frozen at every temperature. Anharmonicity, the long free paths of sound waves, any electrons' heat and a film's interfaces are left out.", "known_error": "It usually reads low, and it failed its check on films. For about 55 bulk oxide glasses at room temperature, it gave a median 0.8 of the measured value, and 0.65 to 1.1 for eight in ten. About a quarter of those were measured as diffusivities, which we multiplied by our own heat capacities. For 19 oxide and nitride films the median was 0.8 too, but that range was 0.5 to 1.6, and it predicted the changes between one laboratory's films no better than assuming none. In–Zn and In–Ga–Zn oxides read 0.45 to 0.75, and no oxide of Hf or Zr could be checked. Other temperatures are nearly unchecked, and the cold values can be much lower still, as Si₃N₄'s was at 100 K.", "at_300_k_w_per_m_k": 1.06, "along_x_y_and_z_at_300_k_w_per_m_k": [1.07, 1.13, 0.995], "by_temperature_w_per_m_k": {"100 K": 0.413, "150 K": 0.643, "200 K": 0.825, "250 K": 0.962, "300 K": 1.06, "400 K": 1.19, "500 K": 1.27, "600 K": 1.31}}, "dielectric_response": {"method": "Perturbation theory in r²SCAN+rVV10 by our DFT code, on a shifted 2×2×2 mesh, with the ions' part from the harmonic modes at Γ. One soft mode can dominate that part in a cell.", "known_error": "These weren't themselves checked against measurements. In 356 oxide cells both constants were a median 2% above those of a method in VASP, whose static constant erred by about 25% against measured oxides. That one was 1.6 to 1.8 times too high for five of nine films with much La or Zr, and only 0.4 to 0.6 of the four highest measured constants, those of Nb₂O₅, SrTa₂O₆, LaLuO₃ and a bismuth borate.", "electronic_dielectric_constant": 4.01, "static_dielectric_constant": 17.5, "mean_born_charges_e": {"Al": 3.07, "Hf": 4.96, "O": -2.25, "Ti": 4.52}}, "run_times": ["r²SCAN+rVV10 relaxation, perturbation theory with a field and Allen–Feldman sums in our DFT code (102 atoms): 539 s on 16 vCPUs (AMD EPYC)."]}